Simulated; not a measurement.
{"formula": "Rb2RhCl4F2", "space_group": "C2/m", "property": "a calculation that gave no result", "of": {"calculation": "magnetocrystalline anisotropy", "settings": {"functional": "r2SCAN", "self-consistent": false}}, "method": {"name": "magnetocrystalline anisotropy, for the crystal as relaxed in r²SCAN+rVV10", "program": "dft"}, "notes": ["The remaining notes are on the crystal's structure and ground state.", "Without a U, the gap in r²SCAN+rVV10 of a compound with moments on an open d shell can be several times too narrow.", "r²SCAN+rVV10 can choose the wrong magnetic order, or give one to a crystal that really has none."], "caution": "The crystal's structure or ground state is in some doubt; see the notes after the results.", "structure": {"cell": {"a": 11.46, "b": 6.794, "c": 6.889, "beta": 126.46}, "sites": [["Rb", "4i", 0.2491, 0, 0.7062], ["Rh", "2a", 0, 0, 0], ["Cl", "8j", 0.0277, 0.241, 0.791], ["F", "4i", 0.2049, 0, 0.2514]], "relaxed_in": "r²SCAN+rVV10", "starting_structure": "a calculated one from the Alexandria database"}, "ground_state": {"method": "r²SCAN+rVV10", "program": "dft", "energy_above_hull_meV_per_atom": 34, "magnetic_order": "ferromagnetic", "kind_of_order_is_decided_in_this_method": false}, "notes_on_the_results": {"notes": ["The anisotropy is not settled, since second variation couldn't be solved, and self-consistent runs alone aren't made for an order of so low a symmetry. The finest k-mesh has 64 points, with a smearing of 0.05 eV.", "The remaining notes are on the crystal's structure and ground state.", "The magnetic order is undecided, since the lowest states are too close to rank with confidence.", "The gap depends on the order: in r²SCAN+rVV10 and on the same k-points, another state, with opposed spins and no net moment, has a gap that is 0.12 eV wider.", "The ground state leaves out spin–orbit coupling, which is strong on Rh, and can change or remove the moments, and with them the order and any gap."]}, "run_times": {"this_calculation": ["r²SCAN single point with force-theorem magnetic anisotropy, stopped by an error (9 atoms, 4×4×4 k-mesh, spin-polarised): 20 s on 16 vCPUs (Intel Xeon).", "r²SCAN single point (9 atoms, 4×4×4 k-mesh, spin-polarised): 27 s on 4 vCPUs (Intel Xeon).", "pymatgen, Ewald sums of magnetic dipoles: 1 s on 4 vCPUs (AMD EPYC).", "Together these used 7.2 vCPU-minutes."]}}